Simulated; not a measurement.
{"formula": "LiTl2RuCl6", "space_group": "P-3m1", "property": "a calculation that gave no result", "of": {"calculation": "magnetocrystalline anisotropy", "settings": {"functional": "r2SCAN", "self-consistent": false}}, "method": {"name": "magnetocrystalline anisotropy, for the crystal as relaxed in r²SCAN+rVV10", "program": "dft"}, "notes": ["The remaining notes are on the crystal's structure and ground state.", "Without a U, the gap in r²SCAN+rVV10 of a compound with moments on an open d shell can be several times too narrow.", "The magnetic orders were compared without spin–orbit coupling, which is strong on Ru, and can change which is lowest.", "r²SCAN+rVV10 can choose the wrong magnetic order, or give one to a crystal that really has none."], "caution": "The crystal's structure or ground state is in some doubt; see the notes after the results.", "structure": {"cell": {"a": 6.829, "c": 5.883}, "sites": [["Li", "1a", 0, 0, 0], ["Tl", "2d", "1/3", "2/3", 0.2857], ["Ru", "1b", 0, 0, 0.5], ["Cl", "6i", 0.1634, 0.8366, 0.7327]], "relaxed_in": "r²SCAN+rVV10", "starting_structure": "a calculated one, made by putting other elements into a structure from the Materials Project or the Crystallography Open Database and relaxing it with the learned potential PET-OMat"}, "ground_state": {"method": "r²SCAN+rVV10", "program": "dft", "energy_above_hull_meV_per_atom": 8, "magnetic_order": "antiferromagnetic"}, "notes_on_the_results": {"notes": ["The anisotropy is not settled, since second variation couldn't be solved, and self-consistent runs alone aren't made for an order of so low a symmetry. The finest k-mesh has 36 points, with a smearing of 0.05 eV.", "The remaining notes are on the crystal's structure and ground state.", "In its magnetic order, a distortion strains the crystal by up to 0.9% and shifts atoms by up to 0.02 Å, which is averaged out in the structure that is given."]}, "run_times": {"this_calculation": ["r²SCAN single point with force-theorem magnetic anisotropy, stopped by an error (20 atoms, 36 k-points, spin-polarised): 26 s on 16 vCPUs (AMD EPYC).", "r²SCAN single point (20 atoms, 36 k-points, spin-polarised): 12 s on 16 vCPUs (AMD EPYC).", "pymatgen, Ewald sums of magnetic dipoles: 1 s on 4 vCPUs (Intel Xeon).", "Together these used 10 vCPU-minutes."]}}